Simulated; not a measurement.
{"formula": "PdAsO4·H2O", "space_group": "C2/c", "property": "Bader charges", "method": {"name": "r²SCAN, with Bader's analysis of the density", "program": "our DFT code", "known_error": "In our tests on over 100 crystals, our DFT code's and VASP's mean charges of an element differed by 0.01 e in the median, and by about 0.3 e at most, in perchlorates, where our DFT code's match a calculation with all the electrons."}, "notes": ["Sites are numbered by element in the order of the structure's list, and are given only where an element's atoms differ by 0.05 e or more.", "A Bader charge is not an oxidation state: in a salt it's usually smaller, and in an alloy it also counts how the atoms share the space.", "Our own script averages the atoms' charges, and gives any maximum of the density on a bond between two like atoms of a non-metal or metalloid to those atoms.", "The remaining notes are on the crystal's structure and ground state.", "r²SCAN can choose the wrong magnetic order, or give one to a crystal that really has none."], "caution": "The crystal's structure or ground state is in some doubt; see the notes after the results.", "structure": {"cell": {"a": 7.042, "b": 7.891, "c": 7.551, "beta": 112.17}, "sites": [["Pd", "4c", 0.25, 0.25, 0], ["H", "8f", 0.0841, 0.0385, 0.7009], ["As", "4e", 0, 0.4264, 0.25], ["O", "4e", 0, 0.8869, 0.25], ["O", "8f", -0.0083, 0.3069, 0.4326], ["O", "8f", 0.2191, 0.4564, 0.8352]], "relaxed_in": "r²SCAN", "starting_structure": "a calculated one from the Open Quantum Materials Database"}, "values": {"mean_charges_e": {"Pd": 1.41, "H": 0.66, "As": 2.82, "O": -1.11}, "charges_of_unlike_sites_e": {"O1": -1.15, "O2": -1.09, "O3": -1.11}, "mean_basin_volumes_Å3": {"Pd": 12.7, "H": 1.5, "As": 7.8, "O": 14.7}}, "ground_state": {"method": "r²SCAN", "program": "our DFT code", "energy_above_hull_meV_per_atom": 10, "magnetic_order": "antiferromagnetic"}, "notes_on_the_results": {"notes": ["The remaining notes are on the crystal's structure and ground state.", "Without a U, the gap in r²SCAN of a compound with moments on an open d shell can be several times too narrow."]}, "run_times": {"this_property": ["Our DFT code, r²SCAN single point with Bader charges (36 atoms, 120 k-points, spin-polarised): 58 s on 16 vCPUs (Intel Xeon)."]}}